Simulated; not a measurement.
{"formula": "Y2Zn5Ge", "space_group": "Cmcm", "property": "optical response and colour of a metal", "method": {"name": "r²SCAN", "program": "dft", "known_error": "In our tests on 21 metals, its reflectance near 633 nm missed the measured one by 4 percentage points in the median, but by 19 to 28 in copper, TiN and AuAl₂, and in an earlier test by 38 in VN."}, "notes": ["The spectrum is that of independent particles, without local fields or spin–orbit coupling. The free electrons' damping isn't calculated, but taken as 0.1 eV. The transitions between bands are smeared by 0.1 eV, and their lifetimes, which would smooth peaks and dips, are left out.", "A reflectance is a flat surface's at normal incidence, and the colour is that of its mirror reflection in daylight. They and ε are means over polarisations. The film is free-standing and has that mean ε, and the sunlight is AM1.5G. The sphere is far smaller than the wavelength, and a value for a range is a mean over photon energy.", "The lowest plasmon is taken as the first energy at which ε₁ rises through zero with an ε₂ under 2, or under 5 if that zero is sharp. The strongest peak of energy loss can lie far higher. Over 8 eV ε₁ often grazes zero, so the plasmon can be many eV wide, and another zero could have counted. Its energy hasn't been tested against measurement."], "values": {"unscreened_plasma_energy_of_free_electrons_eV": 3.31, "least_unscreened_plasma_energy_over_polarisations_eV": 2.08, "polarisation_of_plasmon_and_onset": "along a", "lowest_plasmon_eV": 13.95, "interband_onset_eV": null, "reflectance_percent": {"450 nm": 51, "550 nm": 51, "633 nm": 55, "650 nm": 56}, "permittivity_at_633_nm": {"ε1": -1.2, "ε2": 22}, "interband_ε2": {"0.5 eV": 50, "0.75 eV": 45, "1 eV": 31, "1.25 eV": 33, "1.5 eV": 25, "2 eV": 21, "3 eV": 17, "5 eV": 8.5}, "plasmonic_quality_−ε1/ε2_at_633_nm": 0.06, "colour_CIELAB": {"L*": 77, "a*": 3, "b*": 1, "C*": 3}, "sunlight_absorbed_by_an_opaque_piece_percent": 43, "daylight_through_a_10_nm_film_percent": 25, "width_of_hyperbolic_range_eV": 0.0, "absorption_of_a_small_sphere_in_water_um2_per_um3": {"400 to 700 nm": 14, "700 to 1350 nm": 5.1}, "mean_interband_ε2_from_800_to_2500_nm": 36}, "structure": {"cell": {"a": 4.248, "b": 15.769, "c": 8.74}, "sites": [["Y", "4a", 0, 0, 0], ["Y", "4c", 0, 0.1998, 0.25], ["Zn", "4c", 0, 0.3976, 0.25], ["Zn", "8f", 0, 0.187, 0.6072], ["Zn", "8f", 0, 0.3487, 0.5229], ["Ge", "4c", 0, 0.5535, 0.25]], "relaxed_in": "r²SCAN", "starting_structure": "a calculated one from the Alexandria database"}, "ground_state": {"method": "r²SCAN", "program": "dft", "energy_above_hull_meV_per_atom": 0, "magnetic_order": "none"}, "notes_on_the_results": {"notes": ["The free electrons' plasma energy is 3.31 eV (4.6 along a, 2.1 along b and 2.7 along c). The plasmon is given for light polarised along a, where the crystal conducts best. That polarisation's ε₁ first rises through zero at 1.48 eV, but with an ε₂ of 18 that is too damped to count as a plasmon. The lowest zero that is sharp, or has little loss, is the plasmon at 13.95 eV.", "For light polarised along a, the ε₂ of the transitions between bands is already over 1 at 0.3 eV, the lowest energy that is looked at, so no onset is given. A clear window, in which it stays under 1 just above the plasmon, is looked for only where the plasmon lies under 5 eV.", "At 633 nm, by axis, ε is 1.2 + 15i along a, −1.4 + 33i along b and −3.5 + 18i along c. Depending on the polarisation, it reflects 47% along a, 62% along b and 56% along c, a contrast of 15 points.", "The absorption of a small sphere of it in water has no strong, clear peak between 0.5 and 5 eV, but rises to 64 μm² per μm³ by 5 eV. The sphere's plasmon needs ε₁ near −3.5 and a small ε₂.", "From 0.3 eV, the lowest energy that is looked at, to 1.65 eV, ε₁ is negative for one polarisation and positive for another, and that is the widest of several such stretches. But to count as hyperbolic it has to be larger in size than ε₂ in both, and no such range is 0.05 eV wide. Within that stretch it comes nearest at 0.45 eV, where ε is −72 + 49i along a, 32 + 54i along b and 26 + 73i along c."]}, "run_times": {"this_property": ["r²SCAN single point with independent-particle optics (16 atoms, 240 k-points, 60-point k-mesh for the optics, 204 bands, k·p interpolation between the k-points): 49 s on 16 vCPUs (AMD EPYC)."]}}